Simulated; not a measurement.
{"formula": "CaZr(AsO4)2", "space_group": "C2/m", "property": "band gap", "method": {"name": "HSE06, without phonons or spin–orbit coupling, but for the values that name the coupling", "program": "dft", "known_error": "In our tests on crystals other than halides to which it gave 4 to 6 eV, HSE06 missed 14 measured band gaps by 0.4 eV on average, nearly always too narrow, and 28 edges of absorption by as much, either way."}, "notes": ["Coordinates of k are in the reciprocal axes of the conventional cell."], "structure": {"cell": {"a": 8.396, "b": 5.614, "c": 7.21, "beta": 89.86}, "sites": [["Ca", "2a", 0, 0, 0], ["Zr", "2c", 0, 0, 0.5], ["As", "4i", 0.3593, 0, 0.2604], ["O", "4i", 0.2388, 0, 0.4473], ["O", "4i", 0.2716, 0, 0.0571], ["O", "8j", 0.0247, 0.2507, 0.7185]], "relaxed_in": "r²SCAN", "starting_structure": "a calculated one from the Alexandria database"}, "values": {"band_gap_eV": 4.95, "gap_type": "indirect", "valence_top_at": "Γ", "conduction_bottom_at": "zone-boundary point k = (1, 0, 0)", "least_direct_gap_eV": 5.01, "least_direct_gap_at": "zone-boundary point k = (1, 0, 0)", "band_gap_with_spin_orbit_eV": 4.95}, "ground_state": {"method": "r²SCAN", "program": "dft", "energy_above_hull_meV_per_atom": 36, "band_gap_eV": 3.73, "magnetic_order": "none"}, "notes_on_the_results": {"notes": ["Spin–orbit coupling doesn't change the gap in r²SCAN on this structure, and so is taken not to change HSE06's."]}, "run_times": {"this_property": ["HSE06 single point with band energies (12 atoms, 36 k-points, bands at 2 k-points): 12 s on 16 vCPUs (AMD EPYC).", "r²SCAN+SOC single point with band energies (12 atoms, 48 k-points, with a search for the band edges over many further k-points): 5 s on 16 vCPUs (AMD EPYC).", "Together these used 4.5 vCPU-minutes.", "Of these, the runs added for a study of the band edges with spin–orbit coupling (methods run: r²SCAN+SOC) used 80 vCPU-seconds.", "A calculation may also rest on runs that weren't added for it."]}}